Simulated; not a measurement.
{"formula": "Ta2AlC", "space_group": "P6_3/mmc", "property": "relaxed structure and ground state", "method": {"name": "revPBE", "program": "dft", "in_general": "The crystal is relaxed with density functional theory in a plane-wave PAW code, using revPBE, a GGA functional, with spin. DFT starts from a learned potential's guess (PET-MAD or PET-OMat) where that lies near the starting structure, and from the starting structure too where the guess goes far. A few collinear magnetic orders are tried wherever a moment survives, and the relaxation keeps the starting symmetry unless such an order lowers it. All this is at 0 K, for perfectly ordered crystals, without zero-point energy, spin–orbit coupling, a Hubbard U or long-range dispersion forces."}, "values": {"volume_Å3_per_atom": 14.62, "density_g_per_cm3": 11.39, "formation_energy_eV_per_atom": -0.521, "band_gap_eV": 0.0, "magnetic_order": "none"}, "structure": {"cell": {"a": 3.103, "c": 14.019}, "sites": [["Ta", "4f", "1/3", "2/3", 0.5899], ["Al", "2c", "1/3", "2/3", 0.25], ["C", "2a", 0, 0, 0]], "relaxed_in": "revPBE", "starting_structure": "a calculated one from the Materials Project", "before_relaxation": {"space_group": "P6_3/mmc", "cell": {"a": 3.08, "c": 13.933}, "sites": [["Ta", "4f", "1/3", "2/3", 0.5899], ["Al", "2c", "1/3", "2/3", 0.25], ["C", "2a", 0, 0, 0]]}}, "notes_on_the_results": {"notes": ["Relaxed Ta₂AlC: space group P6_3/mmc, 8 atoms in the primitive cell, 14.62 Å³ per atom, 11.39 g/cm³", "Neighbours: Ta has 3 C at 2.19 Å, 3 Al at 2.87 Å and 9 Ta (3 at 3.09 and 6 at 3.10 Å). Al has 6 Ta at 2.87 Å and 6 Al at 3.10 Å [anticuboctahedron]. C has 6 Ta at 2.19 Å [CTa₆ octahedron].", "Formation energy: −0.521 eV per atom, from bcc Ta (space group Im-3m), fcc Al (space group Fm-3m) and graphite (space group P6_3/mmc).", "Magnetism: no moments. No lower state came from starting with parallel spins.", "Band gap (revPBE): none, so it is a metal. The density of states at the Fermi level, averaged over about 0.1 eV, is 0.36 per eV per atom."]}, "run_times": {"this_calculation": ["revPBE single point, 5 runs (8 atoms): from 3 s (363 k-points, light settings) to 6 s (1,024 k-points) on 4 vCPUs (AMD EPYC), summing to 21 s.", "revPBE relaxation, 2 runs (8 atoms): 5 s (432 k-points, 6 steps) and 8 s (1,024 k-points, 4 steps) on 4 vCPUs (AMD EPYC).", "revPBE single point with band energies (8 atoms, 507 k-points, bands at 164 k-points): 6 s on 4 vCPUs (AMD EPYC).", "Together these used 2.7 vCPU-minutes."]}}